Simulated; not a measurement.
{"formula": "Li2CuTaSe4", "space_group": "P-42m", "property": "orbital make-up of the electronic states", "method": {"name": "r²SCAN+rVV10, with Löwdin's projections of the states", "program": "our DFT code", "known_error": "In our tests on 61 crystals, our DFT code and VASP agreed within 0.05 eV on a centre and 1 point on a share nine times in ten, but another choice of orbitals often changes a share by 10 to 60% of itself, and typically moves a centre by 0.1 eV, or by 0.3 for an early metal's d and 0.7 for a metal's p."}, "notes": ["Our DFT code projects the states on free atoms' orbitals, made orthogonal by Löwdin's method, and our own script averages over energy, so counts and shares are approximate.", "A shell's centre is the mean energy of the middle 80% of its filled states, over all its element's atoms, and its marks are the means around their 10% and 90% points. Its count includes its share of the bonds, so a formally empty shell has one too.", "Energies are from the valence-band top, and states are counted down to −12 eV, or −17 for Ta 5d and Se 4p. A shell may have gaps between its marks, so its centre is a mean and needn't be a level. Weight in a distant band can pull a mark far out, and the centre too.", "The shares of the highest filled and the lowest empty state are means over any states that are degenerate with them. Those within 0.3 eV can differ, since a flatter band nearby can outweigh that state.", "The rest of the states lies in shells that aren't named, such as most elements' outer s, or in no orbital, as between the atoms. Most metals' empty p shells aren't projected on, so their neighbours' counts and shares take in part of that weight.", "These states are calculated without spin–orbit coupling, which would split Se 4p and Ta 5d.", "The remaining notes are on the crystal's structure and ground state.", "r²SCAN+rVV10 puts Cu's and Ag's filled d levels too high, so such a compound's gap is typically 0.6 to 1.1 eV too narrow, and can close."], "values": {"filled_shells": {"Cu 3d": {"electrons_per_atom": 9.7, "centre_eV": -1.7, "lower_mark_eV": -3.1, "upper_mark_eV": -0.4}, "Ta 5d": {"electrons_per_atom": 3.9, "centre_eV": null, "lower_mark_eV": null, "upper_mark_eV": -1.1}, "Se 4p": {"electrons_per_atom": 4.7, "centre_eV": -2.26, "lower_mark_eV": -3.7, "upper_mark_eV": -0.5}}, "shares_within_0.3_eV_of_the_valence_band_top_percent": {"Se 4p": 64, "Cu 3d": 32, "Ta 5d": 2, "the rest": 3}, "shares_within_0.3_eV_of_the_conduction_band_bottom_percent": {"Ta 5d": 58, "Se 4p": 26, "Cu 3d": 2, "the rest": 14}, "shares_of_the_highest_filled_state_percent": {"Se 4p": 71, "Cu 3d": 27, "Ta 5d": 1, "the rest": 2}, "shares_of_the_lowest_empty_state_percent": {"Ta 5d": 49, "Se 4p": 26, "Cu 3d": 5, "the rest": 20}}, "structure": {"cell": {"a": 6.168, "c": 5.592}, "sites": [["Li", "2e", 0.5, 0, 0], ["Cu", "1b", 0.5, 0.5, 0.5], ["Ta", "1d", 0.5, 0.5, 0], ["Se", "4n", 0.2727, 0.2727, 0.247]], "relaxed_in": "r²SCAN+rVV10", "starting_structure": "a calculated one from the Open Quantum Materials Database"}, "ground_state": {"method": "r²SCAN+rVV10", "program": "our DFT code", "energy_above_hull_meV_per_atom": 38, "magnetic_order": "none"}, "notes_on_the_results": {"notes": ["Part of Ta 5d lies far down, among the s bands, which pull its lower mark down to −7.8 eV, and can pull its centre too, which comes out at −2.70 eV, so neither is given as a value."]}, "run_times": {"this_property": ["Our DFT code, r²SCAN+rVV10 single point with density of states (8 atoms, 80 k-points, 810-point k-mesh for the density of states): 32 s on 16 vCPUs (Intel Xeon)."]}}